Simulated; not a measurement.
{"formula": "HgAl2S4", "space_group": "I-4", "property": "Pockels effect", "method": {"name": "r²SCAN perturbation theory for χ⁽²⁾, the Raman tensors, the Born charges and the vibrations at Γ, in a clamped cell at 0 K and at low optical frequency", "program": "The DFT code, with our own scripts for combining those by Veithen, Gonze and Ghosez's formula", "known_error": "In our tests on ten bulk crystals with gaps over 1.5 eV in r²SCAN, a main entry was typically 16% from the measured one and 0.6 to 1.3 times it, but three or four times off against films of AlN and GaN, and other entries were rougher."}, "notes": ["r is in Voigt's notation, with x, y and z along a, b and c. Symmetry gives the entries that aren't listed, and all change sign in the inverted crystal.", "Each largest value is over all polarisations of the light and directions of the field. The field's sense, which isn't given, is the one that makes r positive, and its parts' signs follow that.", "A field E changes the refractive index n by −n³rE/2.", "The tests that give the known error had no compound of Hg.", "The values leave out spin–orbit coupling.", "The remaining notes are on the crystal's structure and ground state.", "The gap in r²SCAN is typically 20 to 30% too narrow, by our tests."], "values": {"largest_r_pm_per_V": 5.31, "largest_n3r_pm_per_V": 64.1, "largest_n3r_over_the_permittivity_along_the_field_pm_per_V": 6.52, "of_the_largest_r": {"light_polarised": "at θ = 54° from z and φ = −40° from x", "field": "at θ = 56° from z and φ = −35° from x", "electrons_part_pm_per_V": 2.56, "ions_part_pm_per_V": 2.75, "clamped_permittivity_along_the_field": 9.96, "vibrations_that_give_most": [{"frequency_cm-1": 66, "part_pm_per_V": 1.89, "kinetic_energy": "45% on S, 39% on Hg and 16% on Al"}, {"frequency_cm-1": 62, "part_pm_per_V": 0.88, "kinetic_energy": "44% on Hg, 33% on S and 23% on Al"}]}, "of_the_largest_n3r_over_the_permittivity": {"light_polarised": "at θ = 61° from z and φ = −40° from x", "field": "at θ = 42° from z and φ = −35° from x", "refractive_index": 2.302, "r_pm_per_V": 5.2, "electrons_part_pm_per_V": 2.48, "ions_part_pm_per_V": 2.72, "clamped_permittivity_along_the_field": 9.74, "vibrations_that_give_most": [{"frequency_cm-1": 66, "part_pm_per_V": 1.36, "kinetic_energy": "45% on S, 39% on Hg and 16% on Al"}, {"frequency_cm-1": 62, "part_pm_per_V": 1.36, "kinetic_energy": "44% on Hg, 33% on S and 23% on Al"}]}, "r_pm_per_V": {"r41": -4.47, "r63": -4.46, "r51": 1.2, "r13": 0.76}, "electrons_parts_pm_per_V": {"r41": -2.19, "r63": -2.03, "r51": 0.6, "r13": 0.56}, "ions_parts_pm_per_V": {"r41": -2.28, "r63": -2.43, "r51": 0.6, "r13": 0.2}, "refractive_indices_for_light_polarised": {"across c": 2.323, "along c": 2.235}}, "structure": {"cell": {"a": 5.581, "c": 10.233}, "sites": [["Hg", "2a", 0, 0, 0], ["Al", "2b", 0, 0, 0.5], ["Al", "2c", 0, 0.5, 0.25], ["S", "8g", 0.2331, 0.2199, 0.6352]], "relaxed_in": "r²SCAN", "starting_structure": "a measured one from the Crystallography Open Database"}, "ground_state": {"method": "r²SCAN", "program": "dft", "energy_above_hull_meV_per_atom": 0, "magnetic_order": "none"}, "notes_on_the_results": {"notes": ["The electrons' response keeps r²SCAN's own gap, which is about 2.5 eV on its k-mesh, though a mesh can miss the band edges. The cell is clamped, as above its acoustic resonances, so the part that a piezoelectric strain adds is left out.", "The product n³r is largest for about the same light and field as r."]}, "run_times": {"this_property": ["r²SCAN DFPT Raman tensors and χ⁽²⁾ with their ground state (7 atoms, 4×4×4 k-mesh, 7×7×7 k-mesh for the density and further k-points of its own for the field's response): 69 s on 16 vCPUs (AMD EPYC).", "r²SCAN DFPT Γ-point phonons, permittivity and Born charges with their ground state (7 atoms, 5×5×5 k-mesh, further k-points of its own for the field's response): 21 s on 16 vCPUs (AMD EPYC).", "Together these used 24 vCPU-minutes."]}}